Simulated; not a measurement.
{"formula": "ZrPd8Bi2", "space_group": "P-1", "property": "Bader charges", "method": {"name": "r²SCAN, with Bader's analysis of the density", "program": "our DFT code", "known_error": "In our tests on over 100 crystals, our DFT code's and VASP's mean charges of an element differed by 0.01 e in the median, and by about 0.3 e at most, in perchlorates, where our DFT code's match a calculation with all the electrons."}, "notes": ["Sites are numbered by element in the order of the structure's list, and are given only where an element's atoms differ by 0.05 e or more.", "A Bader charge is not an oxidation state: in a salt it's usually smaller, and in an alloy it also counts how the atoms share the space.", "Our own script averages the atoms' charges, and gives any maximum of the density on a bond between two like atoms of a non-metal or metalloid to those atoms.", "Electrons between the atoms, as in an electride, count as an atom's unless the density has a maximum there.", "The values leave out spin–orbit coupling."], "structure": {"cell": {"a": 4.974, "b": 5.012, "c": 7.703, "alpha": 96.05, "beta": 92.17, "gamma": 98.46}, "sites": [["Zr", "1a", 0, 0, 0], ["Pd", "2i", 0.0776, 0.5425, 0.1767], ["Pd", "2i", 0.1658, 0.0957, 0.3507], ["Pd", "2i", 0.2647, 0.637, 0.5445], ["Pd", "2i", 0.4614, 0.735, 0.9116], ["Bi", "2i", 0.3905, 0.2012, 0.717]], "relaxed_in": "r²SCAN", "starting_structure": "a calculated one from the Alexandria database"}, "values": {"mean_charges_e": {"Zr": 1.74, "Pd": -0.34, "Bi": 0.49}, "charges_of_unlike_sites_e": {"Pd1": -0.41, "Pd2": -0.32, "Pd3": -0.2, "Pd4": -0.43}, "mean_basin_volumes_Å3": {"Zr": 13.1, "Pd": 17.1, "Bi": 19.5}}, "ground_state": {"method": "r²SCAN", "program": "our DFT code", "energy_above_hull_meV_per_atom": 77, "magnetic_order": "none"}, "run_times": {"this_property": ["Our DFT code, r²SCAN single point with Bader charges (11 atoms, 480 k-points): 47 s on 16 vCPUs (Intel Xeon)."]}}